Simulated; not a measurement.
{"series": "A molecule breaks one of a surface atom's bonds (the etchant: HCl; the proton's relay: none; the surface: β-Si₃N₄(0001) with 6.0 OH and 6.0 NH per nm²; the site: 1; the bond: to *N (a back bond); the atom's bonds to the solid: 3)", "what_changes": "the atom's end groups", "about": "These values are gathered from the members' own records, and the series may have further members that aren't given here. A pair of members is compared in the methods that have both. The methods disagree on it if two put it in opposite orders, each by more than any stated margin, and it's otherwise too close to tell if one is within that margin. Signs are counted likewise. A percentage is null where the mean size is within the margin. Agreement between methods doesn't show that they're right.", "quantities": [{"quantity": "the barrier from the lowest earlier minimum on the surface to the saddle, in eV", "methods_and_checks": [{"for": ["(OH)"], "about": "Plane-wave PAW DFT on slabs in VASP 6.6.1, with no zero-point terms. A learned potential proposed the structures, r²SCAN+rVV10 converged them, and any other method is a single point on those. Where 17 saddles from the same search were set against experiments, mostly for small molecules on silicon and metals, r²SCAN+rVV10's energy from the gas was off by 0.38 eV on average (70% of their mean size), and too low in 16. Against seven measured activation energies of eliminations from silanes, halodisilanes and germanes in the gas, r²SCAN+rVV10 with zero-point terms was off by 0.18 eV on average (8%), and missed our mark on the changes between like reactions (0.28 eV off, or about 100% of their mean size). On those molecules ωB97M-V (7%) and CCSD(T) (5%) met our marks. The highest step of one atom's removal didn't predict the measured activation energies of eight whole etches of Si and SiO₂, and missed our mark. Three of those, all by halogens or their atoms, had a stage for which no path to a stable product was found, and the other five were off by 0.8 eV on average (about 80%). These checks, and any counts of repeated searches, are from calculations in our DFT code, another code. The quickest 26 of 28 steps that were searched afresh in both codes had the same sort of outcome, though in one a search found only a part of the path. Their r²SCAN+rVV10 barriers and other energies differed by a mean 0.018 eV (under 2%), and by at most 0.05 eV but for two reaction energies (0.13 and 0.28 eV), whose searches probably found different products. The other 2 weren't compared. RPBE has no dispersion term, so can put a state that dispersion binds, as it does a large adsorbed molecule, far too high. The methods' agreement is therefore also counted without it."}, {"for": ["F"], "about": "Plane-wave PAW DFT on slabs in VASP 6.6.1, with no zero-point terms. A learned potential proposed the structures, r²SCAN+rVV10 converged them, and any other method is a single point on those. Where 17 saddles from the same search were set against experiments, mostly for small molecules on silicon and metals, r²SCAN+rVV10's energy from the gas was off by 0.38 eV on average (70% of their mean size), and too low in 16. Against seven measured activation energies of eliminations from silanes, halodisilanes and germanes in the gas, r²SCAN+rVV10 with zero-point terms was off by 0.18 eV on average (8%), and missed our mark on the changes between like reactions (0.28 eV off, or about 100% of their mean size). On those molecules ωB97M-V (7%) and CCSD(T) (5%) met our marks. The highest step of one atom's removal didn't predict the measured activation energies of eight whole etches of Si and SiO₂, and missed our mark. Three of those, all by halogens or their atoms, had a stage for which no path to a stable product was found, and the other five were off by 0.8 eV on average (about 80%). These checks, and any counts of repeated searches, are from calculations in our DFT code, another code. The quickest 26 of 28 steps that were searched afresh in both codes had the same sort of outcome, though in one a search found only a part of the path. Their r²SCAN+rVV10 barriers and other energies differed by a mean 0.018 eV (under 2%), and by at most 0.05 eV but for two reaction energies (0.13 and 0.28 eV), whose searches probably found different products. The other 2 weren't compared. RPBE has no dispersion term, so can put a state that dispersion binds, as it does a large adsorbed molecule, far too high. The methods' agreement is therefore also counted without it. A value “on a cluster” is a hybrid's on the slab, corrected to the named method on a cluster that is cut from it, and so isn't independent of that hybrid's."}], "members": [{"member": "(OH)", "note": "Its own record lists a doubt. In its adsorbed state a proton is shared or has passed to a base. The barrier counts from intermediate 1, in which other bonds have already changed, and so is that of the way on from there. A proton is held on the way by the surface's own N and O, so the surface helps this path as a base or a relay would. The proton goes by way of an OH on the reacting atom itself, while a neighbouring NH holds that OH's own proton. The first intermediate is only the adsorbed ion pair. ", "r²SCAN+rVV10": 2.16, "HSE06-D3(BJ)": 2.19, "rev-vdW-DF2": 2.08, "RPBE": 2.02}, {"member": "F", "note": "Its own record lists a doubt. It counts from an adsorbed form off the path, in which the gas lies 5.2 Å from the nearest of the surface's reacting atoms, and 0.20 eV of it in r²SCAN+rVV10 is only the rise from there to the path's start.", "r²SCAN+rVV10": 1.61, "CCSD(T) on a cluster": 1.79, "HSE06-D3(BJ)": 1.64, "rev-vdW-DF2": 1.61, "RPBE": 2.0, "ωB97M-V on a cluster": 1.62}], "agreement": {"margin": 0.03, "all methods but RPBE and CCSD(T) on a cluster and ωB97M-V on a cluster": {"on_each_member's_sign": {"agree": 2, "disagree": 0}, "on_each_pair's_order": {"agree": 1, "disagree": 0}}, "all methods": {"on_each_member's_sign": {"agree": 2, "disagree": 0}, "on_each_pair's_order": {"agree": 0, "disagree": 0, "too_close_to_tell": 1}}, "HSE06-D3(BJ) against r²SCAN+rVV10": {"on_each_member's_sign": {"agree": 2, "disagree": 0}, "on_each_pair's_order": {"agree": 1, "disagree": 0}, "mean_difference": 0.03, "mean_absolute_difference_as_percent_of_the_mean_size": 1.6, "mean_absolute_difference_in_changes_between_members_as_percent_of_their_mean_size": 0.0}, "rev-vdW-DF2 against r²SCAN+rVV10": {"on_each_member's_sign": {"agree": 2, "disagree": 0}, "on_each_pair's_order": {"agree": 1, "disagree": 0}, "mean_difference": -0.04, "mean_absolute_difference_as_percent_of_the_mean_size": 2.1, "mean_absolute_difference_in_changes_between_members_as_percent_of_their_mean_size": 14.5}, "RPBE against r²SCAN+rVV10": {"on_each_member's_sign": {"agree": 2, "disagree": 0}, "on_each_pair's_order": {"agree": 0, "disagree": 0, "too_close_to_tell": 1}, "mean_difference": 0.125, "mean_absolute_difference_as_percent_of_the_mean_size": 14.1, "mean_absolute_difference_in_changes_between_members_as_percent_of_their_mean_size": 96.4}}}, {"quantity": "the largest rise on the whole way from the reactants to the products, any desorption included, in eV", "methods_and_checks": [{"for": ["(OH)"], "about": "Plane-wave PAW DFT on slabs in VASP 6.6.1, with no zero-point terms. A learned potential proposed the structures, r²SCAN+rVV10 converged them, and any other method is a single point on those. Where 17 saddles from the same search were set against experiments, mostly for small molecules on silicon and metals, r²SCAN+rVV10's energy from the gas was off by 0.38 eV on average (70% of their mean size), and too low in 16. Against seven measured activation energies of eliminations from silanes, halodisilanes and germanes in the gas, r²SCAN+rVV10 with zero-point terms was off by 0.18 eV on average (8%), and missed our mark on the changes between like reactions (0.28 eV off, or about 100% of their mean size). On those molecules ωB97M-V (7%) and CCSD(T) (5%) met our marks. The highest step of one atom's removal didn't predict the measured activation energies of eight whole etches of Si and SiO₂, and missed our mark. Three of those, all by halogens or their atoms, had a stage for which no path to a stable product was found, and the other five were off by 0.8 eV on average (about 80%). These checks, and any counts of repeated searches, are from calculations in our DFT code, another code. The quickest 26 of 28 steps that were searched afresh in both codes had the same sort of outcome, though in one a search found only a part of the path. Their r²SCAN+rVV10 barriers and other energies differed by a mean 0.018 eV (under 2%), and by at most 0.05 eV but for two reaction energies (0.13 and 0.28 eV), whose searches probably found different products. The other 2 weren't compared. RPBE has no dispersion term, so can put a state that dispersion binds, as it does a large adsorbed molecule, far too high. The methods' agreement is therefore also counted without it."}, {"for": ["F"], "about": "Plane-wave PAW DFT on slabs in VASP 6.6.1, with no zero-point terms. A learned potential proposed the structures, r²SCAN+rVV10 converged them, and any other method is a single point on those. Where 17 saddles from the same search were set against experiments, mostly for small molecules on silicon and metals, r²SCAN+rVV10's energy from the gas was off by 0.38 eV on average (70% of their mean size), and too low in 16. Against seven measured activation energies of eliminations from silanes, halodisilanes and germanes in the gas, r²SCAN+rVV10 with zero-point terms was off by 0.18 eV on average (8%), and missed our mark on the changes between like reactions (0.28 eV off, or about 100% of their mean size). On those molecules ωB97M-V (7%) and CCSD(T) (5%) met our marks. The highest step of one atom's removal didn't predict the measured activation energies of eight whole etches of Si and SiO₂, and missed our mark. Three of those, all by halogens or their atoms, had a stage for which no path to a stable product was found, and the other five were off by 0.8 eV on average (about 80%). These checks, and any counts of repeated searches, are from calculations in our DFT code, another code. The quickest 26 of 28 steps that were searched afresh in both codes had the same sort of outcome, though in one a search found only a part of the path. Their r²SCAN+rVV10 barriers and other energies differed by a mean 0.018 eV (under 2%), and by at most 0.05 eV but for two reaction energies (0.13 and 0.28 eV), whose searches probably found different products. The other 2 weren't compared. RPBE has no dispersion term, so can put a state that dispersion binds, as it does a large adsorbed molecule, far too high. The methods' agreement is therefore also counted without it. A value “on a cluster” is a hybrid's on the slab, corrected to the named method on a cluster that is cut from it, and so isn't independent of that hybrid's."}], "members": [{"member": "(OH)", "note": "Its own record lists a doubt. In its adsorbed state a proton is shared or has passed to a base. A proton is held on the way by the surface's own N and O, so the surface helps this path as a base or a relay would. The proton goes by way of an OH on the reacting atom itself, while a neighbouring NH holds that OH's own proton. The first intermediate is only the adsorbed ion pair. ", "r²SCAN+rVV10": 2.16, "HSE06-D3(BJ)": 2.19, "rev-vdW-DF2": 2.08, "RPBE": 2.02}, {"member": "F", "note": "Its own record lists a doubt. It counts from an adsorbed form off the path, in which the gas lies 5.2 Å from the nearest of the surface's reacting atoms, and 0.20 eV of it in r²SCAN+rVV10 is only the rise from there to the path's start.", "r²SCAN+rVV10": 1.61, "CCSD(T) on a cluster": 1.79, "HSE06-D3(BJ)": 1.64, "rev-vdW-DF2": 1.61, "RPBE": 2.0, "ωB97M-V on a cluster": 1.62}], "agreement": {"margin": 0.03, "all methods but RPBE and CCSD(T) on a cluster and ωB97M-V on a cluster": {"on_each_member's_sign": {"agree": 2, "disagree": 0}, "on_each_pair's_order": {"agree": 1, "disagree": 0}}, "all methods": {"on_each_member's_sign": {"agree": 2, "disagree": 0}, "on_each_pair's_order": {"agree": 0, "disagree": 0, "too_close_to_tell": 1}}, "HSE06-D3(BJ) against r²SCAN+rVV10": {"on_each_member's_sign": {"agree": 2, "disagree": 0}, "on_each_pair's_order": {"agree": 1, "disagree": 0}, "mean_difference": 0.03, "mean_absolute_difference_as_percent_of_the_mean_size": 1.6, "mean_absolute_difference_in_changes_between_members_as_percent_of_their_mean_size": 0.0}, "rev-vdW-DF2 against r²SCAN+rVV10": {"on_each_member's_sign": {"agree": 2, "disagree": 0}, "on_each_pair's_order": {"agree": 1, "disagree": 0}, "mean_difference": -0.04, "mean_absolute_difference_as_percent_of_the_mean_size": 2.1, "mean_absolute_difference_in_changes_between_members_as_percent_of_their_mean_size": 14.5}, "RPBE against r²SCAN+rVV10": {"on_each_member's_sign": {"agree": 2, "disagree": 0}, "on_each_pair's_order": {"agree": 0, "disagree": 0, "too_close_to_tell": 1}, "mean_difference": 0.125, "mean_absolute_difference_as_percent_of_the_mean_size": 14.1, "mean_absolute_difference_in_changes_between_members_as_percent_of_their_mean_size": 96.4}}}, {"quantity": "the saddle's energy from the gas, in eV", "methods_and_checks": [{"for": ["(OH)"], "about": "Plane-wave PAW DFT on slabs in VASP 6.6.1, with no zero-point terms. A learned potential proposed the structures, r²SCAN+rVV10 converged them, and any other method is a single point on those. Where 17 saddles from the same search were set against experiments, mostly for small molecules on silicon and metals, r²SCAN+rVV10's energy from the gas was off by 0.38 eV on average (70% of their mean size), and too low in 16. Against seven measured activation energies of eliminations from silanes, halodisilanes and germanes in the gas, r²SCAN+rVV10 with zero-point terms was off by 0.18 eV on average (8%), and missed our mark on the changes between like reactions (0.28 eV off, or about 100% of their mean size). On those molecules ωB97M-V (7%) and CCSD(T) (5%) met our marks. The highest step of one atom's removal didn't predict the measured activation energies of eight whole etches of Si and SiO₂, and missed our mark. Three of those, all by halogens or their atoms, had a stage for which no path to a stable product was found, and the other five were off by 0.8 eV on average (about 80%). These checks, and any counts of repeated searches, are from calculations in our DFT code, another code. The quickest 26 of 28 steps that were searched afresh in both codes had the same sort of outcome, though in one a search found only a part of the path. Their r²SCAN+rVV10 barriers and other energies differed by a mean 0.018 eV (under 2%), and by at most 0.05 eV but for two reaction energies (0.13 and 0.28 eV), whose searches probably found different products. The other 2 weren't compared. RPBE has no dispersion term, so can put a state that dispersion binds, as it does a large adsorbed molecule, far too high. The methods' agreement is therefore also counted without it."}, {"for": ["F"], "about": "Plane-wave PAW DFT on slabs in VASP 6.6.1, with no zero-point terms. A learned potential proposed the structures, r²SCAN+rVV10 converged them, and any other method is a single point on those. Where 17 saddles from the same search were set against experiments, mostly for small molecules on silicon and metals, r²SCAN+rVV10's energy from the gas was off by 0.38 eV on average (70% of their mean size), and too low in 16. Against seven measured activation energies of eliminations from silanes, halodisilanes and germanes in the gas, r²SCAN+rVV10 with zero-point terms was off by 0.18 eV on average (8%), and missed our mark on the changes between like reactions (0.28 eV off, or about 100% of their mean size). On those molecules ωB97M-V (7%) and CCSD(T) (5%) met our marks. The highest step of one atom's removal didn't predict the measured activation energies of eight whole etches of Si and SiO₂, and missed our mark. Three of those, all by halogens or their atoms, had a stage for which no path to a stable product was found, and the other five were off by 0.8 eV on average (about 80%). These checks, and any counts of repeated searches, are from calculations in our DFT code, another code. The quickest 26 of 28 steps that were searched afresh in both codes had the same sort of outcome, though in one a search found only a part of the path. Their r²SCAN+rVV10 barriers and other energies differed by a mean 0.018 eV (under 2%), and by at most 0.05 eV but for two reaction energies (0.13 and 0.28 eV), whose searches probably found different products. The other 2 weren't compared. RPBE has no dispersion term, so can put a state that dispersion binds, as it does a large adsorbed molecule, far too high. The methods' agreement is therefore also counted without it. A value “on a cluster” is a hybrid's on the slab, corrected to the named method on a cluster that is cut from it, and so isn't independent of that hybrid's."}], "members": [{"member": "(OH)", "note": "Its own record lists a doubt. In its adsorbed state a proton is shared or has passed to a base. A proton is held on the way by the surface's own N and O, so the surface helps this path as a base or a relay would. The proton goes by way of an OH on the reacting atom itself, while a neighbouring NH holds that OH's own proton. The first intermediate is only the adsorbed ion pair. ", "r²SCAN+rVV10": 1.6, "HSE06-D3(BJ)": 1.67, "rev-vdW-DF2": 1.61, "RPBE": 2.0}, {"member": "F", "note": "Its own record lists a doubt.", "r²SCAN+rVV10": 1.23, "CCSD(T) on a cluster": 1.44, "HSE06-D3(BJ)": 1.28, "rev-vdW-DF2": 1.27, "RPBE": 1.96, "ωB97M-V on a cluster": 1.27}], "agreement": {"margin": 0.03, "all methods but RPBE and CCSD(T) on a cluster and ωB97M-V on a cluster": {"on_each_member's_sign": {"agree": 2, "disagree": 0}, "on_each_pair's_order": {"agree": 1, "disagree": 0}}, "all methods": {"on_each_member's_sign": {"agree": 2, "disagree": 0}, "on_each_pair's_order": {"agree": 1, "disagree": 0}}, "HSE06-D3(BJ) against r²SCAN+rVV10": {"on_each_member's_sign": {"agree": 2, "disagree": 0}, "on_each_pair's_order": {"agree": 1, "disagree": 0}, "mean_difference": 0.06, "mean_absolute_difference_as_percent_of_the_mean_size": 4.2, "mean_absolute_difference_in_changes_between_members_as_percent_of_their_mean_size": 5.4}, "rev-vdW-DF2 against r²SCAN+rVV10": {"on_each_member's_sign": {"agree": 2, "disagree": 0}, "on_each_pair's_order": {"agree": 1, "disagree": 0}, "mean_difference": 0.025, "mean_absolute_difference_as_percent_of_the_mean_size": 1.8, "mean_absolute_difference_in_changes_between_members_as_percent_of_their_mean_size": 8.1}, "RPBE against r²SCAN+rVV10": {"on_each_member's_sign": {"agree": 2, "disagree": 0}, "on_each_pair's_order": {"agree": 1, "disagree": 0}, "mean_difference": 0.565, "mean_absolute_difference_as_percent_of_the_mean_size": 39.9, "mean_absolute_difference_in_changes_between_members_as_percent_of_their_mean_size": 89.2}}}, {"quantity": "the adsorption energy, in eV", "methods_and_checks": [{"for": ["(OH)"], "about": "Plane-wave PAW DFT on slabs in VASP 6.6.1, with no zero-point terms. A learned potential proposed the structures, r²SCAN+rVV10 converged them, and any other method is a single point on those. Where 17 saddles from the same search were set against experiments, mostly for small molecules on silicon and metals, r²SCAN+rVV10's energy from the gas was off by 0.38 eV on average (70% of their mean size), and too low in 16. Against seven measured activation energies of eliminations from silanes, halodisilanes and germanes in the gas, r²SCAN+rVV10 with zero-point terms was off by 0.18 eV on average (8%), and missed our mark on the changes between like reactions (0.28 eV off, or about 100% of their mean size). On those molecules ωB97M-V (7%) and CCSD(T) (5%) met our marks. The highest step of one atom's removal didn't predict the measured activation energies of eight whole etches of Si and SiO₂, and missed our mark. Three of those, all by halogens or their atoms, had a stage for which no path to a stable product was found, and the other five were off by 0.8 eV on average (about 80%). These checks, and any counts of repeated searches, are from calculations in our DFT code, another code. The quickest 26 of 28 steps that were searched afresh in both codes had the same sort of outcome, though in one a search found only a part of the path. Their r²SCAN+rVV10 barriers and other energies differed by a mean 0.018 eV (under 2%), and by at most 0.05 eV but for two reaction energies (0.13 and 0.28 eV), whose searches probably found different products. The other 2 weren't compared. RPBE has no dispersion term, so can put a state that dispersion binds, as it does a large adsorbed molecule, far too high. The methods' agreement is therefore also counted without it."}, {"for": ["F"], "about": "Plane-wave PAW DFT on slabs in VASP 6.6.1, with no zero-point terms. A learned potential proposed the structures, r²SCAN+rVV10 converged them, and any other method is a single point on those. Where 17 saddles from the same search were set against experiments, mostly for small molecules on silicon and metals, r²SCAN+rVV10's energy from the gas was off by 0.38 eV on average (70% of their mean size), and too low in 16. Against seven measured activation energies of eliminations from silanes, halodisilanes and germanes in the gas, r²SCAN+rVV10 with zero-point terms was off by 0.18 eV on average (8%), and missed our mark on the changes between like reactions (0.28 eV off, or about 100% of their mean size). On those molecules ωB97M-V (7%) and CCSD(T) (5%) met our marks. The highest step of one atom's removal didn't predict the measured activation energies of eight whole etches of Si and SiO₂, and missed our mark. Three of those, all by halogens or their atoms, had a stage for which no path to a stable product was found, and the other five were off by 0.8 eV on average (about 80%). These checks, and any counts of repeated searches, are from calculations in our DFT code, another code. The quickest 26 of 28 steps that were searched afresh in both codes had the same sort of outcome, though in one a search found only a part of the path. Their r²SCAN+rVV10 barriers and other energies differed by a mean 0.018 eV (under 2%), and by at most 0.05 eV but for two reaction energies (0.13 and 0.28 eV), whose searches probably found different products. The other 2 weren't compared. RPBE has no dispersion term, so can put a state that dispersion binds, as it does a large adsorbed molecule, far too high. The methods' agreement is therefore also counted without it. A value “on a cluster” is a hybrid's on the slab, corrected to the named method on a cluster that is cut from it, and so isn't independent of that hybrid's."}], "members": [{"member": "(OH)", "note": "Its own record lists a doubt. In its adsorbed state a proton is shared or has passed to a base.", "r²SCAN+rVV10": -0.56, "HSE06-D3(BJ)": -0.52, "rev-vdW-DF2": -0.47, "RPBE": 0.02}, {"member": "F", "note": "Its own record lists a doubt.", "r²SCAN+rVV10": -0.38, "CCSD(T) on a cluster": -0.35, "HSE06-D3(BJ)": -0.36, "rev-vdW-DF2": -0.34, "RPBE": -0.03, "ωB97M-V on a cluster": -0.35}], "agreement": {"margin": 0.03, "all methods but RPBE and CCSD(T) on a cluster and ωB97M-V on a cluster": {"on_each_member's_sign": {"agree": 2, "disagree": 0}, "on_each_pair's_order": {"agree": 1, "disagree": 0}}, "all methods": {"on_each_member's_sign": {"agree": 0, "disagree": 0, "too_close_to_tell": 2}, "on_each_pair's_order": {"agree": 0, "disagree": 1}}, "HSE06-D3(BJ) against r²SCAN+rVV10": {"on_each_member's_sign": {"agree": 2, "disagree": 0}, "on_each_pair's_order": {"agree": 1, "disagree": 0}, "mean_difference": 0.03, "mean_absolute_difference_as_percent_of_the_mean_size": 6.4, "mean_absolute_difference_in_changes_between_members_as_percent_of_their_mean_size": 11.1}, "rev-vdW-DF2 against r²SCAN+rVV10": {"on_each_member's_sign": {"agree": 2, "disagree": 0}, "on_each_pair's_order": {"agree": 1, "disagree": 0}, "mean_difference": 0.065, "mean_absolute_difference_as_percent_of_the_mean_size": 13.8, "mean_absolute_difference_in_changes_between_members_as_percent_of_their_mean_size": 27.8}, "RPBE against r²SCAN+rVV10": {"on_each_member's_sign": {"agree": 0, "disagree": 0, "too_close_to_tell": 2}, "on_each_pair's_order": {"agree": 0, "disagree": 1}, "mean_difference": 0.465, "mean_absolute_difference_as_percent_of_the_mean_size": 98.9, "mean_absolute_difference_in_changes_between_members_as_percent_of_their_mean_size": 127.8}}}, {"quantity": "the reaction energy, in eV", "methods_and_checks": [{"for": ["(OH)"], "about": "Plane-wave PAW DFT on slabs in VASP 6.6.1, with no zero-point terms. A learned potential proposed the structures, r²SCAN+rVV10 converged them, and any other method is a single point on those. Where 17 saddles from the same search were set against experiments, mostly for small molecules on silicon and metals, r²SCAN+rVV10's energy from the gas was off by 0.38 eV on average (70% of their mean size), and too low in 16. Against seven measured activation energies of eliminations from silanes, halodisilanes and germanes in the gas, r²SCAN+rVV10 with zero-point terms was off by 0.18 eV on average (8%), and missed our mark on the changes between like reactions (0.28 eV off, or about 100% of their mean size). On those molecules ωB97M-V (7%) and CCSD(T) (5%) met our marks. The highest step of one atom's removal didn't predict the measured activation energies of eight whole etches of Si and SiO₂, and missed our mark. Three of those, all by halogens or their atoms, had a stage for which no path to a stable product was found, and the other five were off by 0.8 eV on average (about 80%). These checks, and any counts of repeated searches, are from calculations in our DFT code, another code. The quickest 26 of 28 steps that were searched afresh in both codes had the same sort of outcome, though in one a search found only a part of the path. Their r²SCAN+rVV10 barriers and other energies differed by a mean 0.018 eV (under 2%), and by at most 0.05 eV but for two reaction energies (0.13 and 0.28 eV), whose searches probably found different products. The other 2 weren't compared. RPBE has no dispersion term, so can put a state that dispersion binds, as it does a large adsorbed molecule, far too high. The methods' agreement is therefore also counted without it."}, {"for": ["F"], "about": "Plane-wave PAW DFT on slabs in VASP 6.6.1, with no zero-point terms. A learned potential proposed the structures, r²SCAN+rVV10 converged them, and any other method is a single point on those. Where 17 saddles from the same search were set against experiments, mostly for small molecules on silicon and metals, r²SCAN+rVV10's energy from the gas was off by 0.38 eV on average (70% of their mean size), and too low in 16. Against seven measured activation energies of eliminations from silanes, halodisilanes and germanes in the gas, r²SCAN+rVV10 with zero-point terms was off by 0.18 eV on average (8%), and missed our mark on the changes between like reactions (0.28 eV off, or about 100% of their mean size). On those molecules ωB97M-V (7%) and CCSD(T) (5%) met our marks. The highest step of one atom's removal didn't predict the measured activation energies of eight whole etches of Si and SiO₂, and missed our mark. Three of those, all by halogens or their atoms, had a stage for which no path to a stable product was found, and the other five were off by 0.8 eV on average (about 80%). These checks, and any counts of repeated searches, are from calculations in our DFT code, another code. The quickest 26 of 28 steps that were searched afresh in both codes had the same sort of outcome, though in one a search found only a part of the path. Their r²SCAN+rVV10 barriers and other energies differed by a mean 0.018 eV (under 2%), and by at most 0.05 eV but for two reaction energies (0.13 and 0.28 eV), whose searches probably found different products. The other 2 weren't compared. RPBE has no dispersion term, so can put a state that dispersion binds, as it does a large adsorbed molecule, far too high. The methods' agreement is therefore also counted without it. A value “on a cluster” is a hybrid's on the slab, corrected to the named method on a cluster that is cut from it, and so isn't independent of that hybrid's."}], "members": [{"member": "(OH)", "note": "Its own record lists a doubt. In its adsorbed state a proton is shared or has passed to a base. It's to the lowest product found. The path's own is +0.42 eV in r²SCAN+rVV10. ", "r²SCAN+rVV10": 0.25, "HSE06-D3(BJ)": 0.32, "rev-vdW-DF2": 0.31, "RPBE": 0.66}, {"member": "F", "note": "Its own record lists a doubt. It's to the lowest product found, which is at another bond or site than the path. The path's own is +1.10 eV in r²SCAN+rVV10. ", "r²SCAN+rVV10": 0.32, "HSE06-D3(BJ)": 0.37, "rev-vdW-DF2": 0.38, "RPBE": 0.72}], "agreement": {"margin": 0.03, "all methods but RPBE": {"on_each_member's_sign": {"agree": 2, "disagree": 0}, "on_each_pair's_order": {"agree": 1, "disagree": 0}}, "all methods": {"on_each_member's_sign": {"agree": 2, "disagree": 0}, "on_each_pair's_order": {"agree": 1, "disagree": 0}}, "HSE06-D3(BJ) against r²SCAN+rVV10": {"on_each_member's_sign": {"agree": 2, "disagree": 0}, "on_each_pair's_order": {"agree": 1, "disagree": 0}, "mean_difference": 0.06, "mean_absolute_difference_as_percent_of_the_mean_size": 21.1, "mean_absolute_difference_in_changes_between_members_as_percent_of_their_mean_size": 28.6}, "rev-vdW-DF2 against r²SCAN+rVV10": {"on_each_member's_sign": {"agree": 2, "disagree": 0}, "on_each_pair's_order": {"agree": 1, "disagree": 0}, "mean_difference": 0.06, "mean_absolute_difference_as_percent_of_the_mean_size": 21.1, "mean_absolute_difference_in_changes_between_members_as_percent_of_their_mean_size": 0.0}, "RPBE against r²SCAN+rVV10": {"on_each_member's_sign": {"agree": 2, "disagree": 0}, "on_each_pair's_order": {"agree": 1, "disagree": 0}, "mean_difference": 0.405, "mean_absolute_difference_as_percent_of_the_mean_size": 142.1, "mean_absolute_difference_in_changes_between_members_as_percent_of_their_mean_size": 14.3}}}]}